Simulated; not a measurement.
{"formula": "BaSr2Zn2Ga2", "space_group": "R-3m", "property": "plasma frequency and Fermi velocity", "method": {"name": "r²SCAN+rVV10", "program": "The DFT code and BoltzTraP2 26.3.1", "known_error": "In our tests on 28 metals, its plasma frequencies missed the measured ones by 13% in the median and were mostly too high, most of all in the magnets Fe and FeSn, at 1.7 and 2.6 times the measured."}, "notes": ["BoltzTraP2 interpolated the bands from 765 irreducible k-points. The sums over the Fermi surface are at 300 K, without spin–orbit coupling. The plasma frequency is Drude's, unscreened. All electrons are taken to have one mean free path λ, which isn't calculated. Correlations that make electrons heavier are left out.", "These are the figures of the magnetic order that is given, and can change much with that order."], "caution": "The crystal's structure or ground state is in some doubt; see the notes after the results.", "structure": {"cell": {"a": 4.45, "c": 38.546}, "sites": [["Ba", "3a", 0, 0, 0], ["Sr", "6c", 0, 0, 0.1175], ["Zn", "6c", 0, 0, 0.3975], ["Ga", "6c", 0, 0, 0.2688]], "relaxed_in": "r²SCAN+rVV10", "starting_structure": "a calculated one from the Alexandria database"}, "values": {"plasma_frequency_eV": 3.03, "rms_fermi_velocity_1e5_m_per_s": 4.16, "resistivity_times_mean_free_path_1e-16_ohm_m2": 26.8, "lowest_plasma_frequency_eV": 2.02, "highest_plasma_frequency_eV": 3.43, "resistivity_times_mean_free_path_along_best_axis_1e-16_ohm_m2": 22.1, "resistivity_times_mean_free_path_along_worst_axis_1e-16_ohm_m2": 46.4, "spin_polarisation_of_current_percent": 7}, "ground_state": {"method": "r²SCAN+rVV10", "program": "dft", "energy_above_hull_meV_per_atom": 31, "magnetic_order": "ferromagnetic", "kind_of_order_is_decided_in_this_method": false}, "notes_on_the_results": {"notes": ["The plasma frequency is 3.43 eV in the ab plane and 2.02 along c, with a root mean square of 3.03.", "The resistivity times λ is 22.1 × 10⁻¹⁶ Ω m² in the ab plane and 46.4 along c, with a harmonic mean of 26.8.", "The mean plasma frequency is 2.21 eV for the majority spin and 2.07 eV for the minority spin, which add in squares. In these sums the two spins have 0.48 and 0.16 states per eV and atom, with root-mean-square velocities of 3.50 and 5.71 × 10⁵ m/s. With one relaxation time, the current's spin polarisation is 7%, in favour of the majority spin.", "The remaining notes are on the crystal's structure and ground state.", "The magnetic order is undecided, since no order with opposed spins was tried. DFT often gives a metal weak moments that the real one lacks, so this one's may not be real."]}, "run_times": {"this_property": ["r²SCAN+rVV10 single point with band energies, 7 runs (7 atoms, 432 k-points, spin-polarised): from 18 s (bands at 49 k-points) to 38 s (bands at 765 k-points) on 16 vCPUs (AMD EPYC), summing to 3.3 min.", "BoltzTraP2, band interpolation and Boltzmann transport, 4 runs (7 atoms, 13 bands): from 10 s (49 irreducible k-points) to 17 s (765 irreducible k-points) on 4 vCPUs (AMD EPYC), summing to 51 s.", "Together these used 56 vCPU-minutes."]}}